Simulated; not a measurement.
{"material": "amorphous Al₀.₈Sc₀.₂O₁.₅ on GaN", "family": "amorphous insulators on GaN and silicon carbide", "design": {"channel": "GaN", "host": "Al", "guest": "Sc", "share": 0.2, "nitrogen": 0}, "what": "one periodic stack of amorphous Al₀.₈Sc₀.₂O₁.₅ and GaN(0001), with two interfaces", "formula": "Al40Ga120Sc10H18N120O84", "method": "Quenched from the melt with the learned potential PET-MAD, and partly relaxed in r²SCAN with the channel's inner planes held. The barriers use this stack's line-up, HSE06 edges for the channel, and dielectric-dependent PBE0 edges for the vibrating glass. The channel is two mirrored halves, whose backs are capped with hydrogen and face each other across a gap.", "check_against_measurements": {"summary": "Barriers for holes were compared with 18 photoemission values from three groups, mostly of simple oxides on GaN. A change of insulator within one group's values was 0.63 eV off, against 1.03 eV for predicting no change, but among the metal oxides alone it was hardly better than predicting no change. Barriers for electrons failed the same check (1.6 eV off, no better than no change), and oxynitrides, the interface's own dipole and the other properties are unchecked.", "properties": {"barrier for holes": {"bar": "missed, with an error in a change of 0.63 eV, where 0.5 was allowed and predicting no change gives 1.03", "least_change_taken_as_resolved": "0.65 eV"}}, "failed": {"barrier for electrons": "an error in a change of 1.63 eV, against a bar of 0.50 and 1.60 for predicting no change"}}, "known_limit": "Against 12 measured cases on GaN and SiC, ten of this method's conduction edges were within about 0.8 eV, as often high as low. MgO's was about 3 eV too low, and that of an oxide of Al and Ti 1.5 eV too high. So a change in the barrier for electrons between insulators was no better than predicting none.", "caveats": ["By our own rule, a cell is partly crystallised if its cations' strongest Bragg peak is over half a perfect crystal's. Glassy ones have 0.15 to 0.4 of it, and some lie between.", "The hybrid's gaps of these glasses can miss those of real films by about 2 eV either way. Silica's is 9.9 eV against a measured 8.9 (Afanas'ev and Stesmans, 2000), and MgO's barriers on GaN are 2.3 eV for holes and 0.1 for electrons, against a measured 1.2 and 2.8 (Supardan and colleagues, 2019)."], "against_photoemission": "This very pair wasn't compared. In the check's Al₂O₃ on GaN, the insulator's conduction edge over the channel's valence edge is 0.13 eV above the median of 3 series of measurements (whose values span 0.8 eV), and the barrier for holes is within 0.1 eV of the median of 2 series of measurements (whose values span 0.8 eV). This design may miss by another amount.", "quench_ps": 13.8, "partly_crystallised": false, "strongest_bragg_peak_of_the_cations": 0.216, "barriers_ev": {"electrons": 1.998, "holes": 1.832}, "r2scan_gap_at_one_k_point_ev": 1.681, "largest_force_left_ev_angstrom": 0.067, "structure_from_learned_potential": {"lattice_angstrom": [[9.567, 5.524, 0.0], [-9.567, 5.524, 0.0], [0.0, 0.0, 45.46]], "sites_fractional": [["Ga", 0.0094, 0.494, 0.6153], ["Ga", 0.1691, 0.829, 0.6171], ["Ga", 0.0016, 0.9912, 0.617], ["Ga", 0.1697, 0.3275, 0.6194], ["Ga", 0.3389, 0.6706, 0.6192], ["Ga", 0.3349, 0.1629, 0.6159], ["Ga", 0.5086, 0.4961, 0.618], ["Ga", 0.6773, 0.8263, 0.6142], ["Ga", 0.5049, 0.0003, 0.6167], ["Ga", 0.6703, 0.3269, 0.6127], ["Ga", 0.8425, 0.656, 0.6171], ["Ga", 0.8311, 0.158, 0.6163], ["N", 0.1732, 0.6653, 0.6027], ["N", 0.3347, 0.996, 0.6029], ["N", 0.1671, 0.1623, 0.6033], ["N", 0.3398, 0.5004, 0.6063], ["N", 0.5077, 0.8312, 0.6042], ["N", 0.5016, 0.3305, 0.6022], ["N", 0.6728, 0.655, 0.6023], ["N", 0.84, 0.9971, 0.602], ["N", 0.6679, 0.1599, 0.6008], ["N", 0.8406, 0.4925, 0.6019], ["N", 0.0021, 0.8257, 0.6028], ["N", 0.0028, 0.3235, 0.6032], ["Ga", 0.1678, 0.667, 0.5599], ["Ga", 0.3333, 0.9995, 0.56], ["Ga", 0.1662, 0.1664, 0.5604], ["Ga", 0.334, 0.5002, 0.5613], ["Ga", 0.5005, 0.8329, 0.5605], ["Ga", 0.4996, 0.3334, 0.5595], ["Ga", 0.6673, 0.6642, 0.5596], ["Ga", 0.8349, 0.0004, 0.5596], ["Ga", 0.6667, 0.1651, 0.5588], ["Ga", 0.8347, 0.4999, 0.5593], ["Ga", 0.0003, 0.8325, 0.56], ["Ga", 0.0003, 0.3314, 0.5602], ["N", 0.0, 0.5, 0.546], ["N", 0.1667, 0.8333, 0.546], ["N", 0.0, 0.0, 0.546], ["N", 0.1667, 0.3333, 0.546], ["N", 0.3333, 0.6667, 0.546], ["N", 0.3333, 0.1667, 0.546], ["N", 0.5, 0.5, 0.546], ["N", 0.6667, 0.8333, 0.546], ["N", 0.5, 0.0, 0.546], ["N", 0.6667, 0.3333, 0.546], ["N", 0.8333, 0.6667, 0.546], ["N", 0.8333, 0.1667, 0.546], ["Ga", 0.0, 0.5, 0.5029], ["Ga", 0.1667, 0.8333, 0.5029], ["Ga", 0.0, 0.0, 0.5029], ["Ga", 0.1667, 0.3333, 0.5029], ["Ga", 0.3333, 0.6667, 0.5029], ["Ga", 0.3333, 0.1667, 0.5029], ["Ga", 0.5, 0.5, 0.5029], ["Ga", 0.6667, 0.8333, 0.5029], ["Ga", 0.5, 0.0, 0.5029], ["Ga", 0.6667, 0.3333, 0.5029], ["Ga", 0.8333, 0.6667, 0.5029], ["Ga", 0.8333, 0.1667, 0.5029], ["N", 0.1667, 0.6667, 0.4889], ["N", 0.3333, 1.0, 0.4889], ["N", 0.1667, 0.1667, 0.4889], ["N", 0.3333, 0.5, 0.4889], ["N", 0.5, 0.8333, 0.4889], ["N", 0.5, 0.3333, 0.4889], ["N", 0.6667, 0.6667, 0.4889], ["N", 0.8333, 1.0, 0.4889], ["N", 0.6667, 0.1667, 0.4889], ["N", 0.8333, 0.5, 0.4889], ["N", 0.0, 0.8333, 0.4889], ["N", 1.0, 0.3333, 0.4889], ["Ga", 0.1667, 0.6667, 0.4458], ["Ga", 0.3333, 1.0, 0.4458], ["Ga", 0.1667, 0.1667, 0.4458], ["Ga", 0.3333, 0.5, 0.4458], ["Ga", 0.5, 0.8333, 0.4458], ["Ga", 0.5, 0.3333, 0.4458], ["Ga", 0.6667, 0.6667, 0.4458], ["Ga", 0.8333, 1.0, 0.4458], ["Ga", 0.6667, 0.1667, 0.4458], ["Ga", 0.8333, 0.5, 0.4458], ["Ga", 0.0, 0.8333, 0.4458], ["Ga", 1.0, 0.3333, 0.4458], ["N", 0.0, 0.5, 0.4317], ["N", 0.1667, 0.8333, 0.4317], ["N", 0.0, 0.0, 0.4317], ["N", 0.1667, 0.3333, 0.4317], ["N", 0.3333, 0.6667, 0.4317], ["N", 0.3333, 0.1667, 0.4317], ["N", 0.5, 0.5, 0.4317], ["N", 0.6667, 0.8333, 0.4317], ["N", 0.5, 0.0, 0.4317], ["N", 0.6667, 0.3333, 0.4317], ["N", 0.8333, 0.6667, 0.4317], ["N", 0.8333, 0.1667, 0.4317], ["Ga", 0.0, 0.5, 0.3887], ["Ga", 0.1667, 0.8333, 0.3887], ["Ga", 0.0, 0.0, 0.3887], ["Ga", 0.1667, 0.3333, 0.3887], ["Ga", 0.3333, 0.6667, 0.3887], ["Ga", 0.3333, 0.1667, 0.3887], ["Ga", 0.5, 0.5, 0.3887], ["Ga", 0.6667, 0.8333, 0.3887], ["Ga", 0.5, 0.0, 0.3887], ["Ga", 0.6667, 0.3333, 0.3887], ["Ga", 0.8333, 0.6667, 0.3887], ["Ga", 0.8333, 0.1667, 0.3887], ["N", 0.1667, 0.6667, 0.3746], ["N", 0.3333, 1.0, 0.3746], ["N", 0.1667, 0.1667, 0.3746], ["N", 0.3333, 0.5, 0.3746], ["N", 0.5, 0.8333, 0.3746], ["N", 0.5, 0.3333, 0.3746], ["N", 0.6667, 0.6667, 0.3746], ["N", 0.8333, 1.0, 0.3746], ["N", 0.6667, 0.1667, 0.3746], ["N", 0.8333, 0.5, 0.3746], ["N", 0.0, 0.8333, 0.3746], ["N", 1.0, 0.3333, 0.3746], ["H", 0.3333, 1.0, 0.3522], ["H", 0.1667, 0.1667, 0.3522], ["H", 0.3333, 0.5, 0.3522], ["H", 0.5, 0.8333, 0.3522], ["H", 0.6667, 0.6667, 0.3522], ["H", 0.6667, 0.1667, 0.3522], ["H", 0.8333, 0.5, 0.3522], ["H", 0.0, 0.8333, 0.3522], ["H", 1.0, 0.3333, 0.3522], ["Ga", 0.9957, 0.497, 0.9963], ["Ga", 0.1741, 0.839, 0.9992], ["Ga", 0.0056, 0.0054, 0.0031], ["Ga", 0.1654, 0.3355, 0.0003], ["Ga", 0.332, 0.6666, 0.9988], ["Ga", 0.338, 0.1667, 0.0013], ["Ga", 0.4958, 0.4967, 0.0003], ["Ga", 0.6692, 0.8379, 0.9997], ["Ga", 0.501, 0.9984, 0.0002], ["Ga", 0.6652, 0.3361, 0.9988], ["Ga", 0.8373, 0.6713, 0.9992], ["Ga", 0.8327, 0.1681, 0.9988], ["N", 0.1632, 0.6655, 0.012], ["N", 0.3364, 0.9997, 0.0153], ["N", 0.1729, 0.1722, 0.0149], ["N", 0.332, 0.5015, 0.0141], ["N", 0.5003, 0.8316, 0.0141], ["N", 0.5024, 0.3357, 0.015], ["N", 0.6665, 0.6677, 0.0126], ["N", 0.8357, 0.0039, 0.0141], ["N", 0.6664, 0.1685, 0.0132], ["N", 0.8326, 0.5029, 0.0131], ["N", 0.0044, 0.8357, 0.0143], ["N", 0.9976, 0.3331, 0.0138], ["Ga", 0.1657, 0.666, 0.0558], ["Ga", 0.3335, 0.9995, 0.0575], ["Ga", 0.1683, 0.1682, 0.0575], ["Ga", 0.3333, 0.5005, 0.0569], ["Ga", 0.4997, 0.8327, 0.0569], ["Ga", 0.501, 0.3339, 0.0573], ["Ga", 0.6669, 0.6668, 0.0563], ["Ga", 0.8331, 0.0008, 0.0572], ["Ga", 0.6667, 0.1672, 0.0565], ["Ga", 0.8336, 0.5003, 0.0561], ["Ga", 0.0008, 0.8329, 0.0571], ["Ga", 0.9994, 0.3336, 0.0565], ["N", 0.0, 0.5, 0.0712], ["N", 0.1667, 0.8333, 0.0712], ["N", 0.0, 0.0, 0.0712], ["N", 0.1667, 0.3333, 0.0712], ["N", 0.3333, 0.6667, 0.0712], ["N", 0.3333, 0.1667, 0.0712], ["N", 0.5, 0.5, 0.0712], ["N", 0.6667, 0.8333, 0.0712], ["N", 0.5, 0.0, 0.0712], ["N", 0.6667, 0.3333, 0.0712], ["N", 0.8333, 0.6667, 0.0712], ["N", 0.8333, 0.1667, 0.0712], ["Ga", 0.0, 0.5, 0.1143], ["Ga", 0.1667, 0.8333, 0.1143], ["Ga", 0.0, 0.0, 0.1143], ["Ga", 0.1667, 0.3333, 0.1143], ["Ga", 0.3333, 0.6667, 0.1143], ["Ga", 0.3333, 0.1667, 0.1143], ["Ga", 0.5, 0.5, 0.1143], ["Ga", 0.6667, 0.8333, 0.1143], ["Ga", 0.5, 0.0, 0.1143], ["Ga", 0.6667, 0.3333, 0.1143], ["Ga", 0.8333, 0.6667, 0.1143], ["Ga", 0.8333, 0.1667, 0.1143], ["N", 0.1667, 0.6667, 0.1283], ["N", 0.3333, 1.0, 0.1283], ["N", 0.1667, 0.1667, 0.1283], ["N", 0.3333, 0.5, 0.1283], ["N", 0.5, 0.8333, 0.1283], ["N", 0.5, 0.3333, 0.1283], ["N", 0.6667, 0.6667, 0.1283], ["N", 0.8333, 1.0, 0.1283], ["N", 0.6667, 0.1667, 0.1283], ["N", 0.8333, 0.5, 0.1283], ["N", 0.0, 0.8333, 0.1283], ["N", 1.0, 0.3333, 0.1283], ["Ga", 0.1667, 0.6667, 0.1714], ["Ga", 0.3333, 1.0, 0.1714], ["Ga", 0.1667, 0.1667, 0.1714], ["Ga", 0.3333, 0.5, 0.1714], ["Ga", 0.5, 0.8333, 0.1714], ["Ga", 0.5, 0.3333, 0.1714], ["Ga", 0.6667, 0.6667, 0.1714], ["Ga", 0.8333, 1.0, 0.1714], ["Ga", 0.6667, 0.1667, 0.1714], ["Ga", 0.8333, 0.5, 0.1714], ["Ga", 0.0, 0.8333, 0.1714], ["Ga", 1.0, 0.3333, 0.1714], ["N", 0.0, 0.5, 0.1855], ["N", 0.1667, 0.8333, 0.1855], ["N", 0.0, 0.0, 0.1855], ["N", 0.1667, 0.3333, 0.1855], ["N", 0.3333, 0.6667, 0.1855], ["N", 0.3333, 0.1667, 0.1855], ["N", 0.5, 0.5, 0.1855], ["N", 0.6667, 0.8333, 0.1855], ["N", 0.5, 0.0, 0.1855], ["N", 0.6667, 0.3333, 0.1855], ["N", 0.8333, 0.6667, 0.1855], ["N", 0.8333, 0.1667, 0.1855], ["Ga", 0.0, 0.5, 0.2285], ["Ga", 0.1667, 0.8333, 0.2285], ["Ga", 0.0, 0.0, 0.2285], ["Ga", 0.1667, 0.3333, 0.2285], ["Ga", 0.3333, 0.6667, 0.2285], ["Ga", 0.3333, 0.1667, 0.2285], ["Ga", 0.5, 0.5, 0.2285], ["Ga", 0.6667, 0.8333, 0.2285], ["Ga", 0.5, 0.0, 0.2285], ["Ga", 0.6667, 0.3333, 0.2285], ["Ga", 0.8333, 0.6667, 0.2285], ["Ga", 0.8333, 0.1667, 0.2285], ["N", 0.1667, 0.6667, 0.2426], ["N", 0.3333, 1.0, 0.2426], ["N", 0.1667, 0.1667, 0.2426], ["N", 0.3333, 0.5, 0.2426], ["N", 0.5, 0.8333, 0.2426], ["N", 0.5, 0.3333, 0.2426], ["N", 0.6667, 0.6667, 0.2426], ["N", 0.8333, 1.0, 0.2426], ["N", 0.6667, 0.1667, 0.2426], ["N", 0.8333, 0.5, 0.2426], ["N", 0.0, 0.8333, 0.2426], ["N", 1.0, 0.3333, 0.2426], ["H", 0.3333, 1.0, 0.265], ["H", 0.1667, 0.1667, 0.265], ["H", 0.3333, 0.5, 0.265], ["H", 0.5, 0.8333, 0.265], ["H", 0.6667, 0.6667, 0.265], ["H", 0.6667, 0.1667, 0.265], ["H", 0.8333, 0.5, 0.265], ["H", 0.0, 0.8333, 0.265], ["H", 1.0, 0.3333, 0.265], ["O", 0.2515, 0.236, 0.919], ["O", 0.955, 0.457, 0.9579], ["O", 0.8405, 0.7387, 0.701], ["O", 0.9526, 0.0934, 0.916], ["O", 0.6492, 0.0364, 0.7031], ["O", 0.0237, 0.9744, 0.6571], ["O", 0.5781, 0.4759, 0.9121], ["Al", 0.6875, 0.6728, 0.6765], ["Al", 0.9405, 0.9627, 0.8884], ["O", 0.5378, 0.081, 0.8682], ["Al", 0.4447, 0.8157, 0.9368], ["O", 0.3646, 0.8899, 0.9125], ["Al", 0.5003, 0.3226, 0.9391], ["O", 0.2521, 0.444, 0.8921], ["O", 0.8264, 0.3218, 0.6934], ["O", 0.1817, 0.3306, 0.6603], ["Al", 0.9149, 0.2494, 0.7119], ["O", 0.6664, 0.9958, 0.9068], ["O", 0.6126, 0.6399, 0.8615], ["Al", 0.1484, 0.451, 0.7964], ["Al", 0.6846, 0.8517, 0.7809], ["Al", 0.9333, 0.0683, 0.7445], ["Al", 0.7296, 0.1633, 0.7744], ["Al", 0.9469, 0.7917, 0.8195], ["O", 0.7409, 0.8111, 0.6508], ["Sc", 0.7575, 0.9582, 0.6821], ["O", 0.1021, 0.1542, 0.7582], ["Sc", 0.2026, 0.5041, 0.6826], ["O", 0.7644, 0.3155, 0.7957], ["O", 0.2853, 0.05, 0.7558], ["O", 0.7711, 0.1123, 0.6547], ["O", 0.3557, 0.8233, 0.7931], ["O", 0.3589, 0.8981, 0.7131], ["O", 0.0366, 0.4872, 0.6551], ["Al", 0.6558, 0.6643, 0.8238], ["Al", 0.0367, 0.7727, 0.8849], ["Al", 0.7831, 0.0052, 0.9349], ["Al", 0.2382, 0.284, 0.8831], ["Al", 0.3677, 0.9084, 0.8732], ["O", 0.5468, 0.7281, 0.8062], ["O", 0.4623, 0.1764, 0.9138], ["O", 0.8589, 0.7177, 0.9588], ["Sc", 0.4589, 0.2111, 0.7385], ["O", 0.1765, 0.7522, 0.8707], ["O", 0.0042, 0.3, 0.8098], ["Al", 0.529, 0.9642, 0.7323], ["Al", 0.7027, 0.1352, 0.8829], ["O", 0.6481, 0.3696, 0.865], ["Al", 0.4078, 0.747, 0.8201], ["O", 0.3331, 0.6617, 0.9581], ["O", 0.1581, 0.3305, 0.9598], ["O", 0.6571, 0.3094, 0.6526], ["O", 0.74, 0.0287, 0.7934], ["Al", 0.1015, 0.1735, 0.9401], ["Al", 0.1809, 0.7293, 0.7871], ["Al", 0.7984, 0.7174, 0.7396], ["O", 0.8024, 0.1792, 0.8494], ["O", 0.574, 0.1124, 0.7542], ["O", 0.0298, 0.0183, 0.9624], ["O", 0.448, 0.8151, 0.8558], ["Sc", 0.3219, 0.4905, 0.9322], ["O", 0.4761, 0.9659, 0.9602], ["O", 0.3196, 0.2633, 0.7136], ["O", 0.2811, 0.1957, 0.8101], ["Al", 0.3952, 0.3662, 0.7978], ["O", 0.3324, 0.6996, 0.6606], ["Al", 0.1754, 0.0493, 0.841], ["O", 0.4864, 0.0072, 0.6572], ["O", 0.6617, 0.3333, 0.9571], ["O", 0.8967, 0.6116, 0.8925], ["Al", 0.5203, 0.6845, 0.7301], ["O", 0.9371, 0.0953, 0.7047], ["Al", 0.0032, 0.5973, 0.7449], ["O", 0.4858, 0.4746, 0.9595], ["O", 0.5586, 0.8397, 0.7498], ["Al", 0.5144, 0.3172, 0.671], ["Al", 0.6559, 0.1697, 0.6774], ["Al", 0.8725, 0.3229, 0.8263], ["O", 0.7819, 0.8278, 0.909], ["O", 0.5456, 0.4811, 0.8153], ["O", 0.6802, 0.8572, 0.9591], ["O", 0.8414, 0.5885, 0.7539], ["O", 0.8083, 0.1585, 0.9572], ["O", 0.3974, 0.3122, 0.8665], ["Al", 0.8084, 0.3165, 0.9435], ["Al", 0.0124, 0.8215, 0.6771], ["O", 0.4976, 0.7033, 0.9167], ["Sc", 0.6707, 0.6705, 0.9353], ["O", 0.6102, 0.7525, 0.6971], ["O", 0.2238, 0.5882, 0.8236], ["O", 0.0803, 0.9611, 0.8063], ["O", 0.3778, 0.1676, 0.9623], ["Al", 0.8191, 0.444, 0.8803], ["O", 0.3472, 0.1999, 0.6561], ["O", 0.0935, 0.5455, 0.7715], ["O", 0.9995, 0.8625, 0.8562], ["O", 0.1233, 0.9439, 0.7047], ["O", 0.1, 0.1326, 0.8623], ["O", 0.8354, 0.89, 0.7524], ["O", 0.5652, 0.4998, 0.6612], ["O", 0.7933, 0.3001, 0.9037], ["O", 0.1847, 0.8819, 0.9585], ["Al", 0.5619, 0.468, 0.8734], ["O", 0.8088, 0.9519, 0.8625], ["O", 0.7977, 0.6211, 0.8164], ["O", 0.5479, 0.2306, 0.6997], ["O", 0.0505, 0.9017, 0.9097], ["O", 0.0937, 0.3668, 0.7152], ["O", 0.8606, 0.1851, 0.7481], ["O", 0.3533, 0.5566, 0.7183], ["Al", 0.4663, 0.1919, 0.8746], ["Sc", 0.6975, 0.4655, 0.7889], ["Al", 0.2178, 0.9117, 0.7308], ["Al", 0.0222, 0.8642, 0.9474], ["Al", 0.3398, 0.8595, 0.6733], ["Sc", 0.6149, 0.8105, 0.8813], ["O", 0.0244, 0.5939, 0.7073], ["O", 0.1755, 0.8324, 0.6587], ["Al", 0.1037, 0.6239, 0.8438], ["Sc", 0.88, 0.0646, 0.8288], ["O", 0.4968, 0.349, 0.7684], ["O", 0.804, 0.8399, 0.8099], ["Sc", 0.1727, 0.1483, 0.6825], ["O", 0.8891, 0.6387, 0.6575], ["O", 0.0666, 0.7148, 0.8153], ["O", 0.6243, 0.6378, 0.7511], ["O", 0.2842, 0.426, 0.7821], ["Al", 0.1841, 0.0855, 0.7805], ["Al", 0.3694, 0.0223, 0.9396], ["O", 0.9417, 0.4679, 0.8499], ["Al", 0.9155, 0.4993, 0.678], ["O", 0.1223, 0.7741, 0.7544], ["O", 0.3041, 0.0316, 0.8599], ["Sc", 0.2504, 0.3673, 0.7381]]}, "structure_after_r2scan": {"lattice_angstrom": [[9.567, 5.524, 0.0], [-9.567, 5.524, 0.0], [0.0, 0.0, 45.46]], "sites_fractional": [["Ga", 0.0083, 0.4961, 0.6162], ["Ga", 0.1675, 0.831, 0.6175], ["Ga", 0.0, 0.9932, 0.6173], ["Ga", 0.1684, 0.3293, 0.6197], ["Ga", 0.3375, 0.6732, 0.6198], ["Ga", 0.3333, 0.1646, 0.6164], ["Ga", 0.5076, 0.499, 0.6182], ["Ga", 0.6756, 0.8286, 0.6145], ["Ga", 0.5038, 0.0024, 0.6173], ["Ga", 0.6685, 0.3287, 0.613], ["Ga", 0.8416, 0.6583, 0.6175], ["Ga", 0.8294, 0.1602, 0.6171], ["N", 0.1718, 0.6672, 0.603], ["N", 0.3337, 0.9981, 0.6031], ["N", 0.1661, 0.164, 0.6035], ["N", 0.3386, 0.5027, 0.6065], ["N", 0.5063, 0.8334, 0.6044], ["N", 0.5001, 0.3327, 0.6024], ["N", 0.6727, 0.6577, 0.6026], ["N", 0.8385, 0.9993, 0.6023], ["N", 0.6667, 0.1619, 0.601], ["N", 0.8396, 0.4944, 0.6023], ["N", 0.0012, 0.8279, 0.6029], ["N", 0.0016, 0.3258, 0.6036], ["Ga", 0.1677, 0.6673, 0.5602], ["Ga", 0.3332, 0.9997, 0.5602], ["Ga", 0.1661, 0.1666, 0.5605], ["Ga", 0.3339, 0.5006, 0.5615], ["Ga", 0.5002, 0.8333, 0.5606], ["Ga", 0.4993, 0.3336, 0.5596], ["Ga", 0.6674, 0.6646, 0.5598], ["Ga", 0.8349, 0.0009, 0.5598], ["Ga", 0.6666, 0.1653, 0.5591], ["Ga", 0.8348, 0.5001, 0.5596], ["Ga", 0.0002, 0.8328, 0.5601], ["Ga", 0.0001, 0.3317, 0.5605], ["N", 0.0, 0.5, 0.546], ["N", 0.1667, 0.8333, 0.546], ["N", 0.0, 0.0, 0.546], ["N", 0.1667, 0.3333, 0.546], ["N", 0.3333, 0.6667, 0.546], ["N", 0.3333, 0.1667, 0.546], ["N", 0.5, 0.5, 0.546], ["N", 0.6667, 0.8333, 0.546], ["N", 0.5, 0.0, 0.546], ["N", 0.6667, 0.3333, 0.546], ["N", 0.8333, 0.6667, 0.546], ["N", 0.8333, 0.1667, 0.546], ["Ga", 0.0, 0.5, 0.5029], ["Ga", 0.1667, 0.8333, 0.5029], ["Ga", 0.0, 0.0, 0.5029], ["Ga", 0.1667, 0.3333, 0.5029], ["Ga", 0.3333, 0.6667, 0.5029], ["Ga", 0.3333, 0.1667, 0.5029], ["Ga", 0.5, 0.5, 0.5029], ["Ga", 0.6667, 0.8333, 0.5029], ["Ga", 0.5, 0.0, 0.5029], ["Ga", 0.6667, 0.3333, 0.5029], ["Ga", 0.8333, 0.6667, 0.5029], ["Ga", 0.8333, 0.1667, 0.5029], ["N", 0.1667, 0.6667, 0.4889], ["N", 0.3333, 1.0, 0.4889], ["N", 0.1667, 0.1667, 0.4889], ["N", 0.3333, 0.5, 0.4889], ["N", 0.5, 0.8333, 0.4889], ["N", 0.5, 0.3333, 0.4889], ["N", 0.6667, 0.6667, 0.4889], ["N", 0.8333, 1.0, 0.4889], ["N", 0.6667, 0.1667, 0.4889], ["N", 0.8333, 0.5, 0.4889], ["N", 0.0, 0.8333, 0.4889], ["N", 1.0, 0.3333, 0.4889], ["Ga", 0.1667, 0.6667, 0.4458], ["Ga", 0.3333, 1.0, 0.4458], ["Ga", 0.1667, 0.1667, 0.4458], ["Ga", 0.3333, 0.5, 0.4458], ["Ga", 0.5, 0.8333, 0.4458], ["Ga", 0.5, 0.3333, 0.4458], ["Ga", 0.6667, 0.6667, 0.4458], ["Ga", 0.8333, 1.0, 0.4458], ["Ga", 0.6667, 0.1667, 0.4458], ["Ga", 0.8333, 0.5, 0.4458], ["Ga", 0.0, 0.8333, 0.4458], ["Ga", 1.0, 0.3333, 0.4458], ["N", 0.0, 0.5, 0.4317], ["N", 0.1667, 0.8333, 0.4317], ["N", 0.0, 0.0, 0.4317], ["N", 0.1667, 0.3333, 0.4317], ["N", 0.3333, 0.6667, 0.4317], ["N", 0.3333, 0.1667, 0.4317], ["N", 0.5, 0.5, 0.4317], ["N", 0.6667, 0.8333, 0.4317], ["N", 0.5, 0.0, 0.4317], ["N", 0.6667, 0.3333, 0.4317], ["N", 0.8333, 0.6667, 0.4317], ["N", 0.8333, 0.1667, 0.4317], ["Ga", 0.0, 0.5, 0.3887], ["Ga", 0.1667, 0.8333, 0.3887], ["Ga", 0.0, 0.0, 0.3887], ["Ga", 0.1667, 0.3333, 0.3887], ["Ga", 0.3333, 0.6667, 0.3887], ["Ga", 0.3333, 0.1667, 0.3887], ["Ga", 0.5, 0.5, 0.3887], ["Ga", 0.6667, 0.8333, 0.3887], ["Ga", 0.5, 0.0, 0.3887], ["Ga", 0.6667, 0.3333, 0.3887], ["Ga", 0.8333, 0.6667, 0.3887], ["Ga", 0.8333, 0.1667, 0.3887], ["N", 0.1667, 0.6667, 0.3746], ["N", 0.3333, 1.0, 0.3746], ["N", 0.1667, 0.1667, 0.3746], ["N", 0.3333, 0.5, 0.3746], ["N", 0.5, 0.8333, 0.3746], ["N", 0.5, 0.3333, 0.3746], ["N", 0.6667, 0.6667, 0.3746], ["N", 0.8333, 1.0, 0.3746], ["N", 0.6667, 0.1667, 0.3746], ["N", 0.8333, 0.5, 0.3746], ["N", 0.0, 0.8333, 0.3746], ["N", 1.0, 0.3333, 0.3746], ["H", 0.3333, 1.0, 0.3522], ["H", 0.1667, 0.1667, 0.3522], ["H", 0.3333, 0.5, 0.3522], ["H", 0.5, 0.8333, 0.3522], ["H", 0.6667, 0.6667, 0.3522], ["H", 0.6667, 0.1667, 0.3522], ["H", 0.8333, 0.5, 0.3522], ["H", 0.0, 0.8333, 0.3522], ["H", 1.0, 0.3333, 0.3522], ["Ga", 0.9931, 0.4976, 0.9969], ["Ga", 0.1711, 0.8405, 0.9994], ["Ga", 0.0033, 0.0073, 0.0034], ["Ga", 0.1632, 0.3367, 0.0008], ["Ga", 0.3294, 0.6677, 0.9992], ["Ga", 0.3359, 0.1683, 0.0018], ["Ga", 0.4936, 0.498, 0.0008], ["Ga", 0.6671, 0.8394, 0.0001], ["Ga", 0.4981, 0.9994, 0.0004], ["Ga", 0.6632, 0.3375, 0.9992], ["Ga", 0.8346, 0.6727, 0.9994], ["Ga", 0.8302, 0.1692, 0.9991], ["N", 0.161, 0.6671, 0.0122], ["N", 0.3341, 0.0009, 0.0154], ["N", 0.171, 0.1734, 0.0151], ["N", 0.3299, 0.5028, 0.0143], ["N", 0.4981, 0.8329, 0.0143], ["N", 0.5007, 0.337, 0.0152], ["N", 0.6645, 0.6691, 0.0129], ["N", 0.8337, 0.0053, 0.0143], ["N", 0.6641, 0.1695, 0.0133], ["N", 0.8305, 0.5045, 0.0133], ["N", 0.002, 0.8374, 0.0144], ["N", 0.9954, 0.3337, 0.0141], ["Ga", 0.1653, 0.6662, 0.0559], ["Ga", 0.3334, 0.9996, 0.0575], ["Ga", 0.1681, 0.1684, 0.0576], ["Ga", 0.3329, 0.5006, 0.057], ["Ga", 0.4994, 0.8329, 0.0569], ["Ga", 0.5009, 0.334, 0.0574], ["Ga", 0.6666, 0.6669, 0.0564], ["Ga", 0.8329, 0.0011, 0.0572], ["Ga", 0.6663, 0.1672, 0.0565], ["Ga", 0.8333, 0.5006, 0.0562], ["Ga", 0.0006, 0.8331, 0.0571], ["Ga", 0.9991, 0.3335, 0.0567], ["N", 0.0, 0.5, 0.0712], ["N", 0.1667, 0.8333, 0.0712], ["N", 0.0, 0.0, 0.0712], ["N", 0.1667, 0.3333, 0.0712], ["N", 0.3333, 0.6667, 0.0712], ["N", 0.3333, 0.1667, 0.0712], ["N", 0.5, 0.5, 0.0712], ["N", 0.6667, 0.8333, 0.0712], ["N", 0.5, 0.0, 0.0712], ["N", 0.6667, 0.3333, 0.0712], ["N", 0.8333, 0.6667, 0.0712], ["N", 0.8333, 0.1667, 0.0712], ["Ga", 0.0, 0.5, 0.1143], ["Ga", 0.1667, 0.8333, 0.1143], ["Ga", 0.0, 0.0, 0.1143], ["Ga", 0.1667, 0.3333, 0.1143], ["Ga", 0.3333, 0.6667, 0.1143], ["Ga", 0.3333, 0.1667, 0.1143], ["Ga", 0.5, 0.5, 0.1143], ["Ga", 0.6667, 0.8333, 0.1143], ["Ga", 0.5, 0.0, 0.1143], ["Ga", 0.6667, 0.3333, 0.1143], ["Ga", 0.8333, 0.6667, 0.1143], ["Ga", 0.8333, 0.1667, 0.1143], ["N", 0.1667, 0.6667, 0.1283], ["N", 0.3333, 1.0, 0.1283], ["N", 0.1667, 0.1667, 0.1283], ["N", 0.3333, 0.5, 0.1283], ["N", 0.5, 0.8333, 0.1283], ["N", 0.5, 0.3333, 0.1283], ["N", 0.6667, 0.6667, 0.1283], ["N", 0.8333, 1.0, 0.1283], ["N", 0.6667, 0.1667, 0.1283], ["N", 0.8333, 0.5, 0.1283], ["N", 0.0, 0.8333, 0.1283], ["N", 1.0, 0.3333, 0.1283], ["Ga", 0.1667, 0.6667, 0.1714], ["Ga", 0.3333, 1.0, 0.1714], ["Ga", 0.1667, 0.1667, 0.1714], ["Ga", 0.3333, 0.5, 0.1714], ["Ga", 0.5, 0.8333, 0.1714], ["Ga", 0.5, 0.3333, 0.1714], ["Ga", 0.6667, 0.6667, 0.1714], ["Ga", 0.8333, 1.0, 0.1714], ["Ga", 0.6667, 0.1667, 0.1714], ["Ga", 0.8333, 0.5, 0.1714], ["Ga", 0.0, 0.8333, 0.1714], ["Ga", 1.0, 0.3333, 0.1714], ["N", 0.0, 0.5, 0.1855], ["N", 0.1667, 0.8333, 0.1855], ["N", 0.0, 0.0, 0.1855], ["N", 0.1667, 0.3333, 0.1855], ["N", 0.3333, 0.6667, 0.1855], ["N", 0.3333, 0.1667, 0.1855], ["N", 0.5, 0.5, 0.1855], ["N", 0.6667, 0.8333, 0.1855], ["N", 0.5, 0.0, 0.1855], ["N", 0.6667, 0.3333, 0.1855], ["N", 0.8333, 0.6667, 0.1855], ["N", 0.8333, 0.1667, 0.1855], ["Ga", 0.0, 0.5, 0.2285], ["Ga", 0.1667, 0.8333, 0.2285], ["Ga", 0.0, 0.0, 0.2285], ["Ga", 0.1667, 0.3333, 0.2285], ["Ga", 0.3333, 0.6667, 0.2285], ["Ga", 0.3333, 0.1667, 0.2285], ["Ga", 0.5, 0.5, 0.2285], ["Ga", 0.6667, 0.8333, 0.2285], ["Ga", 0.5, 0.0, 0.2285], ["Ga", 0.6667, 0.3333, 0.2285], ["Ga", 0.8333, 0.6667, 0.2285], ["Ga", 0.8333, 0.1667, 0.2285], ["N", 0.1667, 0.6667, 0.2426], ["N", 0.3333, 1.0, 0.2426], ["N", 0.1667, 0.1667, 0.2426], ["N", 0.3333, 0.5, 0.2426], ["N", 0.5, 0.8333, 0.2426], ["N", 0.5, 0.3333, 0.2426], ["N", 0.6667, 0.6667, 0.2426], ["N", 0.8333, 1.0, 0.2426], ["N", 0.6667, 0.1667, 0.2426], ["N", 0.8333, 0.5, 0.2426], ["N", 0.0, 0.8333, 0.2426], ["N", 1.0, 0.3333, 0.2426], ["H", 0.3333, 1.0, 0.265], ["H", 0.1667, 0.1667, 0.265], ["H", 0.3333, 0.5, 0.265], ["H", 0.5, 0.8333, 0.265], ["H", 0.6667, 0.6667, 0.265], ["H", 0.6667, 0.1667, 0.265], ["H", 0.8333, 0.5, 0.265], ["H", 0.0, 0.8333, 0.265], ["H", 1.0, 0.3333, 0.265], ["O", 0.2422, 0.239, 0.919], ["O", 0.949, 0.4558, 0.9588], ["O", 0.8304, 0.7405, 0.7015], ["O", 0.9449, 0.0966, 0.9161], ["O", 0.6432, 0.0418, 0.704], ["O", 0.0157, 0.9758, 0.6575], ["O", 0.5672, 0.4789, 0.9125], ["Al", 0.6773, 0.6763, 0.6775], ["Al", 0.9327, 0.9663, 0.8883], ["O", 0.527, 0.0835, 0.8689], ["Al", 0.4323, 0.816, 0.9368], ["O", 0.3548, 0.8923, 0.9128], ["Al", 0.4958, 0.3257, 0.9396], ["O", 0.2417, 0.4463, 0.8923], ["O", 0.8194, 0.3279, 0.6939], ["O", 0.1767, 0.3316, 0.6607], ["Al", 0.907, 0.2545, 0.7123], ["O", 0.6576, 0.9993, 0.9074], ["O", 0.6028, 0.6429, 0.862], ["Al", 0.137, 0.4543, 0.7969], ["Al", 0.6735, 0.8559, 0.7818], ["Al", 0.922, 0.0725, 0.7454], ["Al", 0.7196, 0.168, 0.7749], ["Al", 0.9346, 0.7936, 0.82], ["O", 0.7304, 0.8136, 0.6518], ["Sc", 0.7498, 0.9619, 0.6829], ["O", 0.0908, 0.157, 0.7591], ["Sc", 0.1994, 0.5052, 0.683], ["O", 0.7527, 0.3186, 0.7964], ["O", 0.2745, 0.0521, 0.7562], ["O", 0.7679, 0.1178, 0.6555], ["O", 0.3439, 0.8288, 0.7947], ["O", 0.3505, 0.9013, 0.7135], ["O", 0.0331, 0.4909, 0.6561], ["Al", 0.6439, 0.6668, 0.8241], ["Al", 0.0258, 0.7751, 0.8853], ["Al", 0.7753, 0.0052, 0.9348], ["Al", 0.2272, 0.2864, 0.8831], ["Al", 0.3572, 0.9118, 0.8734], ["O", 0.5354, 0.7321, 0.807], ["O", 0.4545, 0.1802, 0.9141], ["O", 0.8532, 0.7214, 0.9592], ["Sc", 0.4481, 0.2124, 0.739], ["O", 0.1656, 0.7551, 0.8712], ["O", 0.9935, 0.3038, 0.8107], ["Al", 0.5206, 0.9679, 0.7328], ["Al", 0.6921, 0.1385, 0.8834], ["O", 0.6383, 0.3727, 0.8659], ["Al", 0.3961, 0.7501, 0.8208], ["O", 0.3266, 0.6621, 0.9586], ["O", 0.1535, 0.3326, 0.9604], ["O", 0.6483, 0.309, 0.6527], ["O", 0.7304, 0.0333, 0.7937], ["Al", 0.0931, 0.1763, 0.9401], ["Al", 0.1701, 0.7337, 0.7879], ["Al", 0.7884, 0.7217, 0.7402], ["O", 0.7921, 0.1826, 0.8502], ["O", 0.5637, 0.1152, 0.7548], ["O", 0.0236, 0.0218, 0.9626], ["O", 0.4373, 0.8178, 0.8566], ["Sc", 0.3143, 0.4908, 0.9321], ["O", 0.4671, 0.9657, 0.9605], ["O", 0.3067, 0.2624, 0.7144], ["O", 0.2692, 0.1971, 0.8106], ["Al", 0.3832, 0.3678, 0.7984], ["O", 0.3279, 0.7031, 0.661], ["Al", 0.1654, 0.0524, 0.841], ["O", 0.4827, 0.0094, 0.6578], ["O", 0.6569, 0.3351, 0.9576], ["O", 0.8874, 0.6143, 0.8939], ["Al", 0.5102, 0.6868, 0.7312], ["O", 0.9286, 0.0998, 0.7056], ["Al", 0.9931, 0.6021, 0.7456], ["O", 0.4813, 0.4767, 0.9603], ["O", 0.5464, 0.8418, 0.7507], ["Al", 0.5085, 0.3195, 0.6711], ["Al", 0.6498, 0.1739, 0.6779], ["Al", 0.8611, 0.3261, 0.827], ["O", 0.7739, 0.834, 0.9095], ["O", 0.5336, 0.4837, 0.8158], ["O", 0.6772, 0.8588, 0.9596], ["O", 0.8317, 0.5935, 0.7548], ["O", 0.8022, 0.1586, 0.9575], ["O", 0.3873, 0.3152, 0.8669], ["Al", 0.8028, 0.3171, 0.9438], ["Al", 0.0048, 0.823, 0.6774], ["O", 0.4908, 0.7073, 0.9173], ["Sc", 0.664, 0.6742, 0.9355], ["O", 0.6013, 0.7559, 0.6983], ["O", 0.2129, 0.5908, 0.8243], ["O", 0.0689, 0.9623, 0.8067], ["O", 0.3727, 0.1707, 0.9627], ["Al", 0.8095, 0.4475, 0.8811], ["O", 0.3413, 0.2015, 0.6565], ["O", 0.0825, 0.5496, 0.7723], ["O", 0.987, 0.8644, 0.8568], ["O", 0.1138, 0.9451, 0.7052], ["O", 0.089, 0.1343, 0.8626], ["O", 0.8238, 0.8938, 0.753], ["O", 0.5594, 0.5027, 0.662], ["O", 0.7842, 0.3028, 0.9042], ["O", 0.178, 0.8853, 0.959], ["Al", 0.5518, 0.4708, 0.8738], ["O", 0.7994, 0.9561, 0.8628], ["O", 0.7855, 0.6229, 0.8172], ["O", 0.5407, 0.2349, 0.7001], ["O", 0.0423, 0.9053, 0.9099], ["O", 0.0856, 0.3723, 0.7155], ["O", 0.8517, 0.1915, 0.7486], ["O", 0.3448, 0.5575, 0.719], ["Al", 0.456, 0.1948, 0.8748], ["Sc", 0.6856, 0.4693, 0.7893], ["Al", 0.2082, 0.9136, 0.7312], ["Al", 0.016, 0.8677, 0.9476], ["Al", 0.3345, 0.8628, 0.6737], ["Sc", 0.6051, 0.8142, 0.8815], ["O", 0.0162, 0.6019, 0.7081], ["O", 0.1714, 0.8371, 0.659], ["Al", 0.0923, 0.6263, 0.8444], ["Sc", 0.8702, 0.0687, 0.8293], ["O", 0.4837, 0.3489, 0.769], ["O", 0.7918, 0.842, 0.8104], ["Sc", 0.1656, 0.1498, 0.6828], ["O", 0.8866, 0.6429, 0.6579], ["O", 0.0545, 0.7167, 0.8161], ["O", 0.6148, 0.6406, 0.7521], ["O", 0.2721, 0.4278, 0.7828], ["Al", 0.1725, 0.0869, 0.7809], ["Al", 0.3627, 0.0259, 0.9398], ["O", 0.9305, 0.4709, 0.8506], ["Al", 0.9127, 0.5055, 0.6787], ["O", 0.1118, 0.7785, 0.7553], ["O", 0.2925, 0.0343, 0.8605], ["Sc", 0.2395, 0.3683, 0.7389]]}, "definitions": "The barrier for holes is the channel's valence edge less the insulator's, and that for electrons is the insulator's conduction edge less the channel's. By our own rule, the glass's valence edge passes over one filled level for every 20 anions, which in oxides usually puts it 0.2 to 0.7 eV under the highest, and with nitrogen can put it further. Its conduction edge passes over up to as many empty levels that are spread over fewer than ten atoms.", "run_times": ["r²SCAN and HSE06 on the channel's crystal (4 atoms): 11 s on 16 vCPUs (Intel Xeon).", "melt, quench and vibrations of the glass with PET-MAD, 6 runs (125 atoms): 2,991 to 3,122 s each on 4 vCPUs (AMD EPYC).", "r²SCAN relaxation of the glass in the DFT code, 6 runs (125 atoms): 108 to 453 s each on 16 vCPUs (AMD EPYC, Intel Xeon).", "levels of the glass in the DFT code, once with HSE06 and twice with dielectric-dependent PBE0, 6 runs (125 atoms): 178 to 411 s each on 16 vCPUs (AMD EPYC, Intel Xeon).", "melt and quench of the insulator on the channel with PET-MAD, 10 runs (302 atoms): 1,037 to 1,952 s each on 16 vCPUs (AMD EPYC, Intel Xeon).", "r²SCAN relaxation of the stack in the DFT code, 10 runs (392 atoms): 285 to 1,495 s each on 16 vCPUs (AMD EPYC, Intel Xeon)."]}